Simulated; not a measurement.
{"formula": "Mg2Ni", "space_group": "Fddd", "property": "electric field gradients and quadrupole couplings", "method": {"name": "r²SCAN", "program": "our DFT code", "known_error": "In our tests on 74 crystals, 83 quadrupole couplings of various elements lay typically 10% from the measured ones, and within 25% four times in five, though small ones can be far off."}, "notes": ["The gradients are for atoms at rest. Vzz is the tensor's principal value of largest size. A coupling is the size of eQVzz/h, for the isotope's tabulated quadrupole moment Q (Stone, IAEA, INDC(NDS)-0833, 2021). A site's number counts its element's sites in the structure's order.", "The gradient at Ni is less sure than the known error says. In our repeats of gradients over 0.3 × 10²¹ V/m² that passed our other checks, our DFT code's and VASP's sizes differed by over a quarter at 17 of 48 sites of Ni and 12 of 44 of Ir, against 4% of all others."], "caution": "Some of these results are doubtful; see the notes after them.", "values": {"sites": {"Mg1": {"Vzz_1e21_V_per_m2": -2.39, "asymmetry": 0.36, "Vzz_axis": "at 21° to its shortest bond (to Ni)", "isotope": "25Mg", "quadrupole_coupling_size_MHz": 11.5, "highest_NQR_line_MHz": 3.37}, "Mg2": {"Vzz_1e21_V_per_m2": -2.09, "asymmetry": 0.56, "Vzz_axis": "at 33° to its shortest bond (to Ni)", "isotope": "25Mg", "quadrupole_coupling_size_MHz": 10.0, "highest_NQR_line_MHz": 2.85}, "Ni": {"Vzz_1e21_V_per_m2": -5.36, "asymmetry": 0.06, "isotope": "61Ni", "quadrupole_coupling_size_MHz": 21.0, "highest_NQR_line_MHz": 10.5}}}, "structure": {"origin_choice": 2, "cell": {"a": 5.084, "b": 9.051, "c": 17.449}, "sites": [["Mg", "16f", 0.125, 0.2868, 0.125], ["Mg", "16g", 0.125, 0.125, 0.538], ["Ni", "16g", 0.125, 0.125, 0.2514]], "relaxed_in": "r²SCAN", "starting_structure": "a calculated one from the Alexandria database"}, "ground_state": {"method": "r²SCAN", "program": "our DFT code", "energy_above_hull_meV_per_atom": 0, "magnetic_order": "none"}, "notes_on_the_results": {"notes": ["At Ni, a coarser mesh of k-points may change the gradient by up to a quarter, or by 0.04 × 10²¹ V/m² where it is small."]}, "run_times": {"this_property": ["Our DFT code, r²SCAN single point with electric field gradients, 2 runs (12 atoms): 7 s (480 k-points) and 12 s (1,029 k-points) on 16 vCPUs (AMD EPYC)."]}}